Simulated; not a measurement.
{"formula": "ZnCr2O7", "space_group": "P2_1", "property": "effective masses", "method": {"name": "r²SCAN without spin–orbit coupling or phonons, as the bare bands' conductivity masses, averaged over each edge's carriers at 300 K", "program": "The DFT code and BoltzTraP2 26.3.1"}, "notes": ["A carrier's mass is the harmonic mean over directions.", "The distance to the next band is the least at one k-point, among the states within 0.1 eV of the edge.", "A density-of-states mass gives the effective density of states at 300 K, and can lie under the conductivity mass where a band isn't parabolic.", "Coordinates of k are in the reciprocal axes of the conventional cell.", "The remaining notes are on the crystal's structure and ground state.", "In a chromate or an alkali metal's vanadate, the gap in r²SCAN can be too wide, as four were by 15 to 23% in our tests."], "caution": "Some of these results are doubtful; see the notes after them.", "values": {"electron_mass_mₑ": 9.5, "electron_masses_by_direction_mₑ": {"at 12° from the normal to the bc plane": 6.7, "along b": 7.8, "at 12° from c": 26}, "electron_density_of_states_mass_mₑ": 7.4, "effective_density_of_conduction_states_at_300_K_per_cm3": 5e+20, "conduction_bottom_at": "zone-boundary point k = (0, 0, 0.5)", "distance_to_the_next_conduction_band_eV": 0.0, "hole_mass_mₑ": 5.0, "hole_masses_by_direction_mₑ": {"at 5° from a": 2.4, "at 5° from the normal to the ab plane": 9.5, "along b": 13}, "hole_density_of_states_mass_mₑ": 8.1, "effective_density_of_valence_states_at_300_K_per_cm3": 5.8e+20, "valence_top_at": "near k = (0.49, 0, −0.26)", "distance_to_the_next_valence_band_eV": 0.0}, "structure": {"cell": {"a": 6.344, "b": 8.039, "c": 6.43, "beta": 102.32}, "sites": [["Zn", "2a", -0.0373, 0, 0.3505], ["Cr", "2a", 0.0721, 0.9154, 0.8497], ["Cr", "2a", 0.4414, 0.9986, 0.2565], ["O", "2a", 0.0547, 0.7337, 0.7392], ["O", "2a", 0.0014, 0.0565, 0.668], ["O", "2a", 0.0742, 0.4267, -0.0243], ["O", "2a", 0.2636, 0.9302, 0.3863], ["O", "2a", 0.3234, 0.4094, 0.6625], ["O", "2a", 0.3353, 0.9484, 0.9877], ["O", "2a", 0.4612, 0.1923, 0.2747]], "relaxed_in": "r²SCAN", "starting_structure": "a calculated one from the Alexandria database"}, "ground_state": {"method": "r²SCAN", "program": "dft", "energy_above_hull_meV_per_atom": 49, "magnetic_order": "none"}, "notes_on_the_results": {"notes": ["The remaining notes are on the crystal's structure and ground state.", "The crystal's relaxation moved far from the starting structure."], "on_the_method": {"known_error": "We have no test on bands as narrow as its electrons' and holes', whose masses depend strongly on the functional, and whose real carriers often hop as small polarons."}}, "run_times": {"this_property": ["r²SCAN single point with band energies, 5 runs (20 atoms, 36 k-points): from 12 s (bands at 45 k-points) to 42 s (bands at 288 k-points) on 16 vCPUs (AMD EPYC), summing to 2.2 min.", "r²SCAN single point with band energies (20 atoms, 36 k-points, bands at 1 k-point): 15 s on 4 vCPUs (AMD EPYC).", "BoltzTraP2, band interpolation and Boltzmann transport (20 atoms, 11 bands, 346 irreducible k-points): 6 s on 4 vCPUs (Intel Xeon).", "Together these used 37 vCPU-minutes."]}}